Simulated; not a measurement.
{"formula": "Sc6RhIr5", "space_group": "Cmmm", "property": "orbital make-up of the electronic states", "method": {"name": "r²SCAN, with Löwdin's projections of the states", "program": "our DFT code", "known_error": "In our tests on 61 crystals, our DFT code and VASP agreed within 0.05 eV on a centre and 1 point on a share nine times in ten, but another choice of orbitals often changes a share by 10 to 60% of itself, and typically moves a centre by 0.1 eV, or by 0.3 for an early metal's d and 0.7 for a metal's p."}, "notes": ["Our DFT code projects the states on free atoms' orbitals, made orthogonal by Löwdin's method, and our own script averages over energy, so counts and shares are approximate.", "A shell's centre is the mean energy of the middle 80% of its filled states, over all its element's atoms, and its marks are the means around their 10% and 90% points. Its count includes its share of the bonds, so a formally empty shell has one too.", "Energies are from the Fermi level, and states are counted down to −12 eV, or −17 for Sc 3d. A shell may have gaps between its marks, so its centre is a mean and needn't be a level. Weight in a distant band can pull a mark far out, and the centre too.", "Densities of states are of both spins, and are converged to about 5%, except beside narrow peaks and in dips. Those at the Fermi level are averaged over about 0.1 eV, so beside a steep edge they take in its tail.", "The rest of the states lies in shells that aren't named, such as most elements' outer s, or in no orbital, as between the atoms. Most metals' empty p shells aren't projected on, so their neighbours' counts and shares take in part of that weight.", "The d shell of Sc is wide enough to take in part of the neighbours' states, so its weight in the filled states and at the Fermi level can be too high.", "These states are calculated without spin–orbit coupling, which would split Ir 5d."], "values": {"filled_shells": {"Sc 3d": {"electrons_per_atom": 1.8, "centre_eV": -3.07, "lower_mark_eV": -4.9, "upper_mark_eV": -1.1}, "Rh 4d": {"electrons_per_atom": 8.4, "centre_eV": -2.97, "lower_mark_eV": -4.3, "upper_mark_eV": -1.8}, "Ir 5d": {"electrons_per_atom": 8.1, "centre_eV": -3.22, "lower_mark_eV": -4.6, "upper_mark_eV": -1.9}}, "states_at_the_fermi_level_per_eV_per_atom": 0.21, "mean_states_per_eV_per_atom_in_ranges_from_the_fermi_level": {"−1.5 to 0 eV": 0.31, "−0.3 to 0 eV": 0.14, "0 to 0.3 eV": 0.39, "0 to 1.5 eV": 0.68}, "shares_at_the_fermi_level_percent": {"Ir 5d": 42, "Sc 3d": 23, "Rh 4d": 14, "the rest": 21}, "states_at_the_fermi_level_per_eV_per_atom_of_its_element": {"Sc 3d": 0.097, "Rh 4d": 0.37, "Ir 5d": 0.22}}, "structure": {"cell": {"a": 4.543, "b": 13.629, "c": 6.418}, "sites": [["Sc", "4k", 0, 0, 0.2493], ["Sc", "8n", 0, 0.3335, 0.2492], ["Rh", "2b", 0.5, 0, 0], ["Ir", "2c", 0.5, 0, 0.5], ["Ir", "4i", 0, 0.1665, 0], ["Ir", "4j", 0, 0.1668, 0.5]], "relaxed_in": "r²SCAN", "starting_structure": "a calculated one from the Alexandria database"}, "ground_state": {"method": "r²SCAN", "program": "our DFT code", "energy_above_hull_meV_per_atom": 2, "magnetic_order": "none"}, "notes_on_the_results": {"notes": ["Within 1.5 eV of the Fermi level the density of states, per eV and atom and averaged over about 0.1 eV, is highest (1.00) at the upper end of that range. Within 1.5 eV of the Fermi level it is lowest (0.14) at −0.15 eV."]}, "run_times": {"this_property": ["Our DFT code, r²SCAN single point with density of states (12 atoms, 384 k-points, 2,250-point k-mesh for the density of states): 50 s on 16 vCPUs (AMD EPYC)."]}}